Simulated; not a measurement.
{"formula": "Pr3Cu3Sb4", "space_group": "I-43d", "property": "electric field gradients and quadrupole couplings", "method": {"name": "r²SCAN", "program": "our DFT code", "known_error": "In our tests on 74 crystals, 83 quadrupole couplings of various elements lay typically 10% from the measured ones, and within 25% four times in five, though small ones can be far off."}, "notes": ["The gradients are for atoms at rest. Vzz is the tensor's principal value of largest size. A coupling is the size of eQVzz/h, for the isotope's tabulated quadrupole moment Q (Stone, IAEA, INDC(NDS)-0833, 2021).", "Spin–orbit coupling is left out, which can move the gradients at and beside Sb. In our tests it moved some heavy elements' by next to nothing, and Bi's in Bi₂Se₃ by over half.", "Any hyperfine field from the 4f moments of Pr is left out.", "The remaining notes are on the crystal's structure and ground state.", "Pr is calculated as trivalent, with its 4f electrons held in the core, so their moment and levels are left out. Its PAW file is pslibrary's, regenerated with an added f projector that was set by agreement with VASP.", "The ground state's values with spin–orbit coupling are our DFT code's without it, plus the changes that VASP finds in r²SCAN, since our DFT code can't add it with our PAW files that hold 4f electrons in the core."], "caution": "The crystal's structure or ground state is in some doubt; see the notes after the results.", "structure": {"cell": {"a": 9.803}, "sites": [["Pr", "12a", 0.375, 0, 0.25], ["Cu", "12b", 0.875, 0, 0.25], ["Sb", "16c", 0.0783, 0.0783, 0.0783]], "relaxed_in": "r²SCAN", "starting_structure": "a calculated one from the Materials Project"}, "values": {"sites": {"Pr": {"Vzz_1e21_V_per_m2": null}, "Cu": {"Vzz_1e21_V_per_m2": -0.28, "asymmetry": 0.0, "Vzz_axis": "along ⟨100⟩", "isotope": "63Cu", "quadrupole_coupling_size_MHz": 1.48, "highest_NQR_line_MHz": 0.741}, "Sb": {"Vzz_1e21_V_per_m2": -18.0, "asymmetry": 0.0, "isotope": "121Sb", "quadrupole_coupling_size_MHz": 236, "highest_NQR_line_MHz": 70.8}}}, "ground_state": {"method": "r²SCAN", "program": "our DFT code", "energy_above_hull_meV_per_atom": 4, "magnetic_order_without_4f_moments": "none"}, "notes_on_the_results": {"notes": ["In 10²¹ V/m², Vzz comes out as +5.4 (asymmetry 0.00) at Pr. That isn't given as a value, since the 4f electrons are frozen as a round shell, which leaves out their own gradient.", "Among the atoms of Cu, Vzz lies along 3 different directions.", "By Löwdin's projections, Cu's d orbitals hold 9.73 electrons, and dxy + dx²−y² − (dxz + dyz)/2 − dz² is +0.01, with z along the axis of Vzz. These counts move charge from anions to cations, so they compare only between sites with like neighbours, and to about 0.03 electron. A positive imbalance makes Vzz more positive, but uneven p orbitals, which aren't counted, often outweigh it.", "The remaining notes are on the crystal's structure and ground state.", "The ground state's band edges weren't searched for again with spin–orbit coupling, so its gap with that may be too wide.", "Without spin–orbit coupling, a narrow gap in r²SCAN of a compound of Sb, Te, Hg or Tl can be too wide as well as too narrow."]}, "run_times": {"this_property": ["Our DFT code, r²SCAN single point with electric field gradients (20 atoms, 5×5×5 k-mesh): 44 s on 4 vCPUs (AMD EPYC).", "Our DFT code, r²SCAN single point (20 atoms, 5×5×5 k-mesh): 60 s on 4 vCPUs (AMD EPYC).", "Together these used 6.9 vCPU-minutes."]}}